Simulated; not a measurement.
{"formula": "Li7NpSe6", "space_group": "R3", "property": "refractive index and optical absorption", "method": {"name": "r²SCAN by independent particles, moved to HSE06's gap, without excitons, local fields, phonons or spin–orbit coupling", "program": "dft", "known_error": "We have no test on magnets, and in our tests on 54 other crystals with direct gaps over 1.2 eV, it missed the refractive index measured below the gap by 3% on average."}, "notes": ["In a magnet one shift for all transitions is crude, and those within an ion's own shell, which colour many such crystals, are missing. With Np, spin–orbit coupling could lower the edge by anything from almost nothing to about 1.2 eV, and no value from this spectrum is corrected for that. If p, d or f levels of Np form a band edge, spin–orbit coupling mixes them, which can brighten a weak or forbidden transition, though not one that parity forbids, and can shrink the spread between polarisations. r²SCAN misplaces the f levels of Np, so the transitions from or to them are unreliable.", "Spin–orbit coupling, which is left out, splits a partly filled f shell, and may change the gap and this spectrum markedly.", "The onsets share the error of HSE06's gap. We have no test on such magnets, and in our tests on four magnetic dioxides of actinides HSE06 missed the measured gap by 0.3 eV on average.", "The remaining notes are on the crystal's structure and ground state.", "A partly filled 5f shell has several states in r²SCAN, and a calculation can end in one that is up to 0.1 eV per atom above the lowest, with another gap and another ranking of the magnetic orders.", "The ground state's moments on neptunium are the spins alone, without the orbital moments that spin–orbit coupling brings. The real moments on neptunium, and their order, may be quite different, or they may vanish.", "r²SCAN puts the filled 5f levels of neptunium too high and the empty ones too low, so the real gap may be much wider than r²SCAN's.", "With spin–orbit coupling a gap in r²SCAN is usually too narrow, so it needn't be nearer the real one than the gap without.", "r²SCAN can choose the wrong magnetic order, or give one to a crystal that really has none."], "caution": "Some of these results are doubtful; see the notes after them.", "structure": {"cell": {"a": 7.268, "c": 19.659}, "sites": [["Li", "3a", 0, 0, 0], ["Li", "9b", 0.0029, 0.7054, 0.5525], ["Li", "9b", 0.0082, 0.3643, 0.4568], ["Np", "3a", 0, 0, 0.3378], ["Se", "9b", 0.0301, 0.6753, 0.0863], ["Se", "9b", 0.0369, 0.341, 0.9232]], "relaxed_in": "r²SCAN", "starting_structure": "a guess, made by putting other elements into a known structure and scaling its cell"}, "values": {"refractive_index_at_long_wavelengths": 2.51, "electronic_permittivity": 6.31, "refractive_index_at_589_nm": 2.59, "refractive_index_at_589_nm_by_polarisation": {"across c": 2.68, "along c": 2.4}, "birefringence_at_long_wavelengths": 0.123, "birefringence_at_589_nm": 0.556, "abbe_number": null, "onset_of_direct_absorption_at_1_per_μm_eV": 1.4, "onset_above_band_gap_eV": 0.05, "onset_of_direct_absorption_at_10_per_μm_eV": 1.68, "direct_absorption_at_589_nm_per_μm": 17, "efficiency_of_an_ideal_solar_cell_0.5_μm_thick_by_direct_absorption_percent": 31.5}, "ground_state": {"method": "r²SCAN", "program": "dft", "energy_above_hull_meV_per_atom": 70, "magnetic_order": "antiferromagnetic"}, "notes_on_the_results": {"notes": ["Every transition is moved up by 0.60 eV, which makes the least direct gap 1.39 eV, as in HSE06. The band gap in HSE06 is 1.35 eV, and without phonons nothing is absorbed between the two.", "The transition across r²SCAN's least direct gap is forbidden or nearly so: its Kane energy 2|p|²/m is under 0.01 eV. The first transition at that point whose mean Kane energy is 1 eV or more lies 2.90 eV higher.", "Some polarisation reaches 1 per μm at 1.39 eV, and at 1.51 eV all of them do, a spread of 0.12 eV. By axis, it is first reached at 1.40 eV across c and 1.39 eV along c.", "Up to 8 eV, the mean ε₂, smoothed by 0.1 eV, has peaks of 3.8 at 1.8 eV, 3.8 at 2.8 eV, 3.2 at 4.5 eV and 4.8 at 5.9 eV.", "Light of 589 nm lies above the direct gap, so the index there is the real part of a complex one, which we haven't tested and which can change fast with the wavelength. The mean index doesn't rise from 656 nm to 486, where it is 2.61 and 2.50, so it has no Abbe number.", "Sunlight (AM1.5G) offers 34.6 mA/cm² above the band gap of 1.35 eV, of which a film 500 nm thick on a mirror, with no reflection at its front, absorbs 32.5. With only the radiative loss of a perfect absorber with that gap, a film's efficiency would be 31.5%.", "The order of its spins splits polarisations that the given structure makes alike, so the spread of the onsets is unsure, and the birefringence may owe something to that order.", "The remaining notes are on the crystal's structure and ground state.", "The ground state's band edges weren't searched for again with spin–orbit coupling, so its gap with that may be too wide."]}, "run_times": {"this_property": ["HSE06 single point with band energies (28 atoms, 18 k-points, bands at 10 k-points, spin-polarised): 30 min on 32 vCPUs (Intel Xeon).", "PBEsol+U single point, 2 runs (28 atoms, 4 k-points, spin-polarised): 28 s to 7.7 min each on 4 vCPUs (Intel Xeon).", "PBEsol+U search for the lowest filling of the orbitals (28 atoms, 4 k-points, spin-polarised, light settings): 9.4 min on 4 vCPUs (Intel Xeon).", "HSE06 single point with band energies, with its SCF unconverged, 2 runs (28 atoms, 18 k-points, bands at 10 k-points, spin-polarised): 4.2 to 13 min each on 32 vCPUs (Intel Xeon).", "r²SCAN single point with independent-particle optics, 2 runs (28 atoms, 64 k-points, spin-polarised): 6.8 min (1 k-point for the optics, 64 empty bands) and 1.9 h (137 empty bands, k·p interpolation between the k-points) on 16 vCPUs (Intel Xeon).", "Together these used 59 vCPU-hours."]}}